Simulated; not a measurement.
{"formula": "Ni3(O2)4", "space_group": "R-3", "property": "vacancy", "of": {"defect": "Ni vacancy", "charge": 0}, "method": {"name": "r²SCAN+U (U = 2.4 eV on Ni) supercell, relaxed in a fixed cell", "program": "dft", "known_error": ""}, "notes": ["It is in a ferrimagnetic supercell of 88 atoms that repeats every 9.4 Å.", "No start put an electron or a hole on a chosen atom, so a lower state in which one is trapped may have been missed.", "With a U, the energy of elemental Ni has a shift that is fitted to measured formation enthalpies.", "In the compound the chemical potential of Ni is at most its element's, and wherever it is lower, the vacancy costs less by as much.", "The remaining notes are on the crystal's structure and ground state.", "r²SCAN+U can choose the wrong magnetic order, or give one to a crystal that really has none."], "caution": "The crystal's structure or ground state is in some doubt; see the notes after the results.", "values": {"formation_energy_with_its_atom_put_in_its_element_eV": 2.76, "the_same_with_no_atom_moved_eV": 3.33, "element_as": "Ni's fitted energy", "change_of_net_moment_muB": 3.2}, "structure": {"cell": {"a": 6.67, "c": 8.052}, "sites": [["Ni", "9d", 0.5, 0, 0.5], ["O", "6c", 0, 0, 0.0902], ["O", "18f", 0.0491, 0.4352, 0.0258]], "relaxed_in": "r²SCAN+U (U = 2.4 eV on Ni)", "starting_structure": "a calculated one from the Open Quantum Materials Database"}, "ground_state": {"method": "r²SCAN+U", "program": "dft", "energy_above_hull_meV_per_atom": 101, "magnetic_order": "ferrimagnetic"}, "notes_on_the_results": {"notes": ["A magnetic order or a slight distortion makes its Ni atoms unlike, and this is the cheapest that was calculated.", "Relaxing moves the nearest atoms: 6 O by 0.03 Å outwards on average.", "A learned potential (PET-OMat) gave DFT its first guesses, and found no other low minimum by pushing the atoms around this vacancy. Also relaxed: another Ni, 0.07 eV higher (its largest move is O's 0.08 Å); a third Ni, 0.08 eV higher (its largest move is O's 0.08 Å).", "The remaining notes are on the crystal's structure and ground state.", "The crystal comes out as a metal with its U, which suits insulators: a U favours moments, and an order of charges or orbitals that would open a gap can be missed."]}, "run_times": {"this_property": ["The learned potential PET-OMat, relaxations of a supercell with a vacancy (87 atoms, 3 defect positions): 94 s on 16 vCPUs (Intel Xeon).", "r²SCAN+U relaxation in a fixed cell, 4 runs (3×3×3 k-mesh, spin-polarised): from 2.6 min (87 atoms, 5 steps) to 8.2 min (87 atoms, 9 steps) on 16 vCPUs (AMD EPYC), summing to 17 min.", "r²SCAN+U single point, 8 runs (spin-polarised): from 12 s (11 atoms, 216 k-points) to 18 min (87 atoms, 6×6×6 k-mesh) on 16 vCPUs (AMD EPYC), summing to 53 min.", "Together these used 19 vCPU-hours.", "Its runs, timed or not, include those on the perfect crystal, but not any shared ones behind its element's energy."]}}